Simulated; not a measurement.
{"material": "amorphous SiO₂/largely crystalline HfO₂ with an oxide layer of 75% Tb and 25% Y", "family": "dipole layers between amorphous silica and largely crystalline hafnia", "design": {"dopant": "Tb", "codopant": "Y", "share": 25}, "added_cations_1e14_per_cm2": {"Tb": 5.44, "Y": 1.81}, "method": "Learned potentials made this structure. NEP89 quenched the two films, and PET-MAD relaxed them, and then, with every mass set to 25 u, melted the middle of the stack at 5000 K, held it at 3200 K for 4.5 ps, cooled it to 1400 K in 9 ps and then to 100 K, and relaxed it. r²SCAN in our DFT code at 500 eV (PAW, Γ point, dipole correction) then relaxed it for up to 12 steps, towards 0.12 eV/Å. Atoms tagged 0 stayed where the potentials put them, and those tagged 2 moved as one body. The undoped stacks' and crystalline oxides' values were calculated beforehand in our DFT code, with the same PAW files. A threshold shift is the vacuum step of a blank, which is the same stack with a layer of HfO₂, less this stack's. The learned potential is poor for open 4f shells, so it melted Y in place of Tb, and only the DFT relaxation tells the two apart. There Tb is trivalent, with its 4f electrons held in the core, so their levels are left out of the gap.", "check_against_measurements": "This method missed its check: for six elements, differences between mean shifts were 0.32 V off, where 0.25 was allowed and predicting no change gives 0.44. That supports a large change's direction, and not its size. The other quantities are unchecked. No measured shift was compared for Tb. Measured with Y alone, in other stacks: −0.14 V for 0.1 nm of its oxide, and −0.22 V for 0.7 nm (Zheng et al., IEEE Transactions on Electron Devices, 2022).", "limits": "There is no silicon channel, gate metal or fixed charge, and the layer was put at the interface by hand. The potentials have no explicit long-range electrostatics. PET-MAD's energies favour large dipoles more than r²SCAN's do, so it probably exaggerates differences between layers. The slab's free faces can set its gap. The melt's height is fixed by an assumed volume for each oxide, which the added thickness mostly repeats.", "note": "This is one small glass. Its step scatters from glass to glass by 0.6 to 1.2 V, depending on the layer, so only the mean of many is a prediction. A state's shares are as our DFT code divides it among the atoms, and another division would give other shares.", "caution": "Some of these results are doubtful; see the notes after them.", "zero_of_the_shifts": "The blank only adds HfO₂ to HfO₂, which should shift nothing, yet its vacuum step lies 0.26 ± 0.05 V from that of the stack with no layer, for an unknown cause. So the zero of these shifts is unsure by about that much, and those from the blank were mostly more negative than the measured ones.", "threshold_shift_of_all_cells_V": {"mean": -0.45, "standard_error": 0.07, "cells": 126, "mean_from_the_stack_with_no_layer": -0.193}, "r2SCAN": {"vacuum_step_hafnia_less_silica_eV": -1.025, "slab_gap_eV": 3.653, "highest_filled_state_shares": {"Si": 0.0, "O": 0.93, "Hf": 0.02, "Tb": 0.02, "Y": 0.02}, "lowest_empty_state_shares": {"Si": 0.45, "O": 0.54, "Hf": 0.0, "Tb": 0.01, "Y": 0.0}, "threshold_shift_V": -1.28, "largest_force_left_eV_per_angstrom": 0.111, "dopants": {"Tb": {"effective_coordination_number": 5.85, "oxygen_bond_angstrom": 2.292, "share_of_its_oxygens_on_Si": 0.42, "share_of_its_oxygens_on_Hf": 0.54}, "Y": {"effective_coordination_number": 4.2, "oxygen_bond_angstrom": 2.171, "share_of_its_oxygens_on_Si": 0.25, "share_of_its_oxygens_on_Hf": 0.62}}, "Si_O_Si_bridges": 40, "oxygens_on_one_Si": 15, "O_O_bonds": 0}, "structure_from_the_learned_potentials": {"cell_angstrom": [10.5, 10.5, 29.0], "elements": "Si O Si Si Si O O Si O O Si O O O O O Si O Si O O O O Si O Si Si O O O O Si O O O Si Si Si O O O Si Si Si Si O Si O O O O O O Si O O Si O O O O O O O O O Si O O Si O O Hf Hf O O O O Hf O Hf O O O O O O O Hf O O O O Hf Hf O O O Hf Hf O O Hf Hf O O O Hf O O O O O O O Hf Hf O Hf O O O O O O O O Hf O Hf O Hf Hf O O Hf O Hf O Hf O Hf Hf O O Tb Y O O Tb Tb O O O O Tb O Tb Y Tb O O O O", "tags": "00010100000110000111010101100011010000111011011010101100001101001110101121222121112211121121222212212221221122112221221111221112121121122122111111111111111111111111", "positions_angstrom": [[4.517, 4.554, 6.089], [3.075, 4.313, 6.782], [4.161, 9.939, 6.106], [5.784, 3.903, 12.183], [8.043, 7.101, 6.171], [4.426, 0.548, 10.07], [4.951, 3.144, 5.432], [3.866, 0.668, 8.586], [1.1, 3.578, 8.449], [8.564, 9.489, 8.537], [5.426, 1.963, 6.449], [7.932, 7.309, 10.261], [9.653, 3.789, 13.061], [9.339, 2.092, 8.177], [1.422, 2.11, 6.341], [8.844, 5.83, 5.575], [1.598, 0.598, 6.922], [7.151, 7.92, 15.292], [4.791, 1.214, 11.515], [2.08, 9.083, 14.656], [9.036, 8.365, 6.233], [5.786, 7.273, 11.844], [6.899, 2.22, 7.015], [1.575, 6.559, 12.533], [2.257, 0.732, 8.4], [6.706, 6.344, 10.839], [8.216, 8.886, 10.017], [7.51, 6.721, 7.669], [4.508, 1.939, 7.803], [8.569, 0.456, 6.28], [4.816, 8.902, 14.354], [0.796, 9.328, 13.673], [5.689, 4.797, 7.195], [3.967, 3.085, 16.152], [2.621, 10.382, 5.886], [6.006, 6.187, 7.968], [9.541, 4.578, 6.29], [8.461, 1.982, 6.796], [4.74, 6.277, 14.066], [5.809, 6.018, 9.54], [8.116, 9.698, 11.318], [9.264, 9.726, 7.07], [1.866, 1.734, 12.768], [0.412, 9.222, 18.772], [1.624, 3.633, 6.896], [1.063, 0.288, 12.971], [3.591, 9.552, 15.169], [5.227, 0.574, 5.634], [6.982, 4.942, 11.635], [0.638, 4.596, 6.031], [1.15, 2.719, 11.699], [5.017, 7.252, 7.247], [3.773, 0.624, 15.382], [4.466, 6.499, 12.508], [9.304, 4.631, 7.924], [4.519, 5.859, 5.098], [5.155, 7.275, 5.62], [0.322, 10.137, 7.115], [5.711, 3.404, 13.738], [3.053, 7.072, 11.964], [6.736, 7.377, 5.237], [1.994, 5.772, 13.888], [4.384, 8.617, 5.199], [4.37, 9.854, 7.745], [9.904, 9.319, 14.57], [9.734, 3.719, 10.356], [0.057, 3.944, 11.765], [8.979, 3.137, 5.774], [0.735, 7.974, 12.728], [10.008, 3.449, 8.809], [3.356, 1.462, 12.217], [0.769, 5.458, 11.641], [3.727, 3.022, 22.382], [1.988, 6.741, 19.764], [8.97, 1.611, 21.897], [3.729, 1.65, 23.857], [1.979, 4.14, 22.08], [3.789, 0.273, 20.122], [0.228, 3.026, 22.378], [7.239, 0.27, 20.194], [5.487, 1.524, 19.786], [5.508, 0.157, 18.167], [5.475, 1.612, 21.896], [3.724, 6.91, 23.827], [5.566, 2.871, 18.166], [3.794, 8.007, 20.205], [3.643, 8.693, 16.577], [1.982, 9.397, 22.068], [5.488, 6.628, 19.707], [7.277, 2.779, 20.111], [7.227, 4.47, 23.901], [9.035, 5.399, 17.989], [3.724, 4.468, 23.902], [0.23, 8.28, 22.348], [5.475, 5.618, 23.466], [8.976, 4.137, 22.086], [7.442, 3.496, 16.262], [3.733, 9.706, 23.886], [8.98, 0.356, 23.474], [9.198, 0.146, 16.059], [5.475, 4.138, 22.09], [0.229, 4.47, 23.895], [7.23, 8.277, 22.353], [3.991, 4.259, 17.873], [0.226, 6.91, 23.82], [5.473, 6.865, 21.874], [2.158, 3.152, 18.343], [8.876, 6.618, 19.725], [5.484, 9.395, 22.071], [1.979, 6.87, 21.87], [1.431, 5.928, 18.064], [5.746, 5.465, 17.836], [7.224, 1.652, 23.858], [0.231, 9.708, 23.886], [0.229, 1.651, 23.847], [8.978, 1.445, 19.718], [3.731, 8.278, 22.35], [7.224, 6.91, 23.829], [7.359, 4.04, 18.283], [3.68, 5.564, 19.513], [0.773, 4.039, 16.434], [0.305, 2.692, 20.199], [8.971, 6.866, 21.871], [7.234, 9.707, 23.892], [7.207, 5.457, 19.901], [3.552, 5.552, 16.326], [8.342, 7.904, 18.217], [1.979, 5.618, 23.459], [10.443, 8.149, 19.995], [7.224, 3.024, 22.383], [0.175, 5.535, 20.111], [7.081, 9.402, 18.756], [8.977, 5.618, 23.461], [5.483, 8.089, 18.271], [7.128, 8.012, 20.309], [5.482, 0.356, 23.475], [1.983, 1.614, 21.895], [0.282, 4.186, 18.526], [8.979, 9.395, 22.069], [1.982, 0.356, 23.472], [3.828, 2.785, 20.243], [2.173, 1.593, 19.729], [3.778, 9.469, 18.556], [1.906, 8.546, 18.696], [5.556, 2.647, 11.203], [6.797, 9.413, 13.526], [8.946, 7.45, 16.205], [10.303, 1.632, 15.752], [7.445, 0.445, 15.112], [3.632, 4.279, 14.343], [5.881, 2.009, 15.727], [5.711, 0.311, 12.424], [9.93, 5.967, 15.189], [8.414, 0.29, 17.948], [4.445, 4.894, 12.034], [2.029, 1.926, 16.268], [0.252, 0.193, 19.477], [1.448, 6.204, 15.96], [9.467, 3.806, 15.191], [5.226, 7.164, 16.041], [2.464, 0.534, 17.98], [10.376, 9.14, 17.22], [9.139, 2.89, 18.318], [2.055, 2.602, 14.121]]}, "structure_after_r2SCAN": {"cell_angstrom": [10.5, 10.5, 29.0], "elements": "Si O Si Si Si O O Si O O Si O O O O O Si O Si O O O O Si O Si Si O O O O Si O O O Si Si Si O O O Si Si Si Si O Si O O O O O O Si O O Si O O O O O O O O O Si O O Si O O Hf Hf O O O O Hf O Hf O O O O O O O Hf O O O O Hf Hf O O O Hf Hf O O Hf Hf O O O Hf O O O O O O O Hf Hf O Hf O O O O O O O O Hf O Hf O Hf Hf O O Hf O Hf O Hf O Hf Hf O O Tb Y O O Tb Tb O O O O Tb O Tb Y Tb O O O O", "tags": "00010100000110000111010101100011010000111011011010101100001101001110101121222121112211121121222212212221221122112221221111221112121121122122111111111111111111111111", "positions_angstrom": [[4.517, 4.554, 6.089], [3.075, 4.313, 6.782], [4.161, 9.939, 6.106], [5.763, 4.141, 12.13], [8.043, 7.101, 6.171], [4.455, 0.647, 10.058], [4.951, 3.144, 5.432], [3.866, 0.668, 8.586], [1.1, 3.578, 8.449], [8.564, 9.489, 8.537], [5.426, 1.963, 6.449], [7.96, 7.406, 10.253], [9.716, 4.183, 12.97], [9.339, 2.092, 8.177], [1.422, 2.11, 6.341], [8.844, 5.83, 5.575], [1.598, 0.598, 6.922], [7.251, 8.11, 14.999], [4.816, 1.46, 11.431], [2.133, 9.223, 14.425], [9.036, 8.365, 6.233], [5.743, 7.508, 11.673], [6.899, 2.22, 7.015], [1.543, 6.852, 12.315], [2.257, 0.732, 8.4], [6.702, 6.502, 10.81], [8.269, 8.969, 10.04], [7.51, 6.721, 7.669], [4.508, 1.939, 7.803], [8.569, 0.456, 6.28], [4.92, 9.383, 14.395], [0.829, 9.627, 13.49], [5.689, 4.797, 7.195], [4.061, 3.484, 16.104], [2.621, 10.382, 5.886], [6.006, 6.187, 7.968], [9.541, 4.578, 6.29], [8.461, 1.982, 6.796], [4.599, 6.76, 13.917], [5.82, 6.06, 9.536], [8.199, 9.809, 11.323], [9.264, 9.726, 7.07], [1.925, 2.062, 12.672], [0.542, 9.932, 18.63], [1.624, 3.633, 6.896], [1.117, 0.615, 12.881], [3.548, 9.899, 15.067], [5.227, 0.574, 5.634], [6.997, 5.154, 11.662], [0.638, 4.596, 6.031], [1.199, 3.026, 11.594], [5.017, 7.252, 7.247], [3.507, 0.962, 15.256], [4.403, 6.801, 12.336], [9.304, 4.631, 7.924], [4.519, 5.859, 5.098], [5.155, 7.275, 5.62], [0.322, 10.137, 7.115], [5.697, 3.681, 13.684], [3.013, 7.333, 11.695], [6.736, 7.377, 5.237], [1.974, 6.081, 13.668], [4.384, 8.617, 5.199], [4.37, 9.854, 7.745], [9.973, 9.706, 14.433], [9.698, 3.812, 10.326], [0.084, 4.227, 11.651], [8.979, 3.137, 5.774], [0.727, 8.3, 12.507], [10.008, 3.449, 8.809], [3.38, 1.706, 12.109], [0.736, 5.757, 11.408], [3.872, 3.739, 22.162], [2.109, 7.393, 19.538], [9.115, 2.328, 21.677], [3.874, 2.367, 23.636], [2.125, 4.857, 21.86], [3.969, 0.936, 19.921], [0.373, 3.742, 22.158], [7.36, 0.949, 19.97], [5.64, 2.155, 19.593], [5.636, 0.823, 17.885], [5.621, 2.328, 21.676], [3.87, 7.627, 23.607], [5.77, 3.47, 17.98], [3.986, 8.682, 19.979], [3.53, 9.022, 16.475], [2.127, 10.114, 21.848], [5.617, 7.304, 19.494], [7.433, 3.478, 19.915], [7.373, 5.188, 23.681], [9.138, 6.088, 17.762], [3.869, 5.185, 23.682], [0.376, 8.997, 22.128], [5.621, 6.335, 23.246], [9.121, 4.854, 21.866], [7.556, 4.094, 16.103], [3.878, 10.423, 23.666], [9.126, 1.072, 23.254], [9.353, 0.67, 15.905], [5.62, 4.855, 21.87], [0.375, 5.187, 23.675], [7.375, 8.994, 22.132], [4.125, 4.754, 17.783], [0.372, 7.627, 23.6], [5.618, 7.582, 21.654], [2.254, 3.802, 18.194], [9.012, 7.328, 19.505], [5.63, 10.112, 21.851], [2.125, 7.587, 21.65], [1.445, 6.724, 17.803], [5.85, 6.062, 17.692], [7.37, 2.369, 23.638], [0.377, 10.425, 23.666], [0.375, 2.368, 23.627], [9.123, 2.152, 19.518], [3.877, 8.994, 22.13], [7.37, 7.627, 23.609], [7.504, 4.714, 18.111], [3.776, 6.24, 19.279], [0.927, 4.624, 16.274], [0.433, 3.392, 20.004], [9.117, 7.583, 21.651], [7.379, 10.424, 23.672], [7.355, 6.163, 19.708], [3.644, 5.976, 16.204], [8.488, 8.612, 17.967], [2.124, 6.335, 23.239], [10.494, 8.881, 19.81], [7.37, 3.741, 22.163], [0.318, 6.237, 19.898], [7.221, 10.074, 18.521], [9.122, 6.335, 23.241], [5.634, 8.746, 18.016], [7.264, 8.713, 20.075], [5.628, 1.073, 23.255], [2.128, 2.331, 21.675], [0.414, 4.887, 18.28], [9.125, 10.112, 21.849], [2.128, 1.073, 23.252], [3.999, 3.489, 19.973], [2.292, 2.26, 19.556], [3.908, 10.108, 18.355], [2.034, 9.281, 18.678], [5.519, 2.92, 11.106], [6.931, 9.792, 13.468], [9.065, 7.96, 15.989], [10.332, 2.214, 15.54], [7.529, 0.79, 15.071], [3.649, 4.66, 14.272], [6.05, 2.495, 15.763], [5.792, 0.634, 12.338], [10.166, 6.566, 15.021], [8.575, 0.982, 17.764], [4.44, 5.162, 11.988], [2.035, 2.463, 16.153], [0.384, 0.907, 19.324], [1.729, 6.997, 15.692], [9.611, 4.419, 15.068], [5.317, 7.602, 15.895], [2.575, 1.157, 17.866], [10.579, 9.84, 17.065], [9.295, 3.582, 18.11], [2.125, 2.994, 13.975]]}, "notes_on_the_results": {"known_limit": "Where our DFT code holds a lanthanide's 4f shell in the core, it uses pslibrary's PAW files with an added f projector. That projector was set by agreement with VASP, so a repeat in VASP isn't wholly independent. "}, "run_times": ["melt and quench of 2 cells with the learned potential PET-MAD, 64 runs (164 atoms): 2,499 to 4,549 s each on 4 vCPUs (AMD EPYC, Intel Xeon).", "r²SCAN relaxation in our DFT code, 127 runs (164 atoms): 147 to 1,082 s each on 16 vCPUs (AMD EPYC, Intel Xeon).", "HSE06 single point in our DFT code, 4 runs (164 atoms): 562 to 1,181 s each on 16 vCPUs (AMD EPYC, Intel Xeon)."]}